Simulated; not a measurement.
{"formula": "La2IrPd3Ga4", "space_group": "P-4m2", "property": "surface energy and work function", "of": {"face": "(0 0 1)", "terminations": ["Ga, with IrPd at 1.27 Å beneath it as cut", "La, with Pd at 1.26 Å beneath it as cut"]}, "method": {"name": "r²SCAN on a slab", "program": "dft", "known_error": "In our r²SCAN tests, work functions were 0.2 eV too low on average and up to 0.7 (37 faces of 16 crystals), and five elements' mean surface energies within 21% of measurement; compounds' are untested."}, "notes": ["The surface stress is rough: in our test on one face of a metal, it went from 0.8 to 1.9 N/m with the mesh and the thickness.", "The cut breaks 21.2 La–Ga (3.32 Å), 10.6 La–Ir (3.34 Å), 10.6 La–Pd (3.34 Å) and 5.3 Pd–Ga (2.52 Å) bonds per nm², for the two new faces together.", "The slab's two sides differ, so its energy and stress are their means, and any pair of numbers is in the order of the terminations.", "The slab is bare and stoichiometric. A learned potential (PET-OMat) chose its cut and starting positions, from which r²SCAN relaxed it, with its middle held. A reconstruction may have been missed, and no other thickness was tried.", "The values leave out spin–orbit coupling."], "values": {"mean_surface_energy_J_per_m2": 1.35, "work_function_eV": [4.6, 2.21], "mean_tensile_surface_stress_averaged_over_directions_N_per_m": 1.2, "outer_atoms_move_out_from_slab_middle_A": [{"Ga": -0.1}, {"La": -0.27}]}, "structure": {"cell": {"a": 4.344, "c": 10.249}, "sites": [["La", "2g", 0, 0.5, 0.2472], ["Ir", "1a", 0, 0, 0], ["Pd", "1b", 0.5, 0.5, 0], ["Pd", "2g", 0, 0.5, 0.63], ["Ga", "1c", 0.5, 0.5, 0.5], ["Ga", "1d", 0, 0, 0.5], ["Ga", "2g", 0, 0.5, 0.8758]], "relaxed_in": "r²SCAN", "starting_structure": "a calculated one from the Alexandria database", "slab": {"atoms": 20, "thickness_A": 20.5, "surface_cell": {"a": 4.34, "b": 4.34, "gamma": 90.0}}}, "ground_state": {"method": "r²SCAN", "program": "dft", "energy_above_hull_meV_per_atom": 3, "magnetic_order": "none"}, "notes_on_the_results": {"notes": ["Another cut of this face gives 1.35 J/m², as the mean of its two sides."]}, "run_times": {"this_property": ["The learned potential PET-OMat, first guess at the structure, which DFT may not use (10 atoms): 11 s on 4 vCPUs (Intel Xeon).", "The learned potential PET-OMat, screening and relaxations of candidate slabs, 3 runs (at most 112 atoms): from 26 s (1 face) to 4.9 min (13 faces) on 16 vCPUs, summing to 6.1 min.", "r²SCAN relaxation in a fixed cell, 4 runs (cell with vacuum): from 43 s (20 atoms, 81 k-points, 6 steps) to 4.4 min (40 atoms, 24 k-points, 6 steps) on 16 vCPUs (Intel Xeon), summing to 8.2 min.", "r²SCAN single point, 7 runs: from 22 s (10 atoms, 1,183 k-points) to 2.2 min (10 atoms, 1,125 k-points) on 16 vCPUs (Intel Xeon), summing to 7.8 min.", "Together these used 5.9 vCPU-hours.", "These runs were for 4 cuts of its faces together."]}}